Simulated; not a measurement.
{"property": "adsorption energy", "adsorbate": "Me2NNH2", "adsorbate_name": "1,1-dimethylhydrazine", "adsorbate_formula": "C2H8N2", "surface": "α-cristobalite SiO₂(101) with 4.9 single silanols per nm²", "series": ["Adsorption of the hydrazines on α-cristobalite SiO₂(101) with 4.9 single silanols per nm², changing the alkyl groups", "Adsorption of Me2NNH2 on the metals, nitrides and oxides that meet in selective deposition, changing the surface"], "definition": "The energy of the slab with one adsorbate, less those of the relaxed clean slab and the free adsorbate, so that a negative one means binding. It has no zero-point, thermal or spin–orbit term.", "method": "Plane-wave PAW DFT, with a dipole correction and Gaussian smearing of 0.01 eV, extrapolated to none. r²SCAN+rVV10 relaxed the slabs at a cutoff of 570 eV with the Γ point. rev-vdW-DF2, RPBE-D3, HSE06-D3 and ωB97M-V are self-consistent single points on those structures, at 510 eV (570 for ωB97M-V). D3 is the dftd3 library's, with zero damping for RPBE and Becke–Johnson damping for HSE06. The free adsorbate is in a box, at Γ, relaxed from a conformer that the learned potential OrbMol chose. The DFT code's cutoffs are the middle of a smooth edge, and its single points have its search for lower electronic states. The slab's runs have no spin, and that with the adsorbate was tested for a magnetic state.", "slab": "The slab was cut from the bulk crystal, with two sheets of tetrahedra. Its lowest layers are held at the bulk's places, and their cut bonds are capped with H. Its top was annealed with the learned potential PET-MAD-S 1.6, and r²SCAN+rVV10 then chose among several forms. Its cell has 64 O, 32 Si and 16 H, and one adsorbate on one side, which is 0.61 per nm².", "search": "The learned potential PET-MAD with D3 and another learned potential proposed poses from 240 starts and 48 further moves. DFT took a few steps in 10 trials, and went on to relax 4. The search was for the whole molecule, and didn't look for its reactions, whose products may lie much lower. Starts were put in contact, so a barrier may lie between the gas and a structure here.", "known_errors": "Against 14 measured energies of small molecules on hydroxylated silica, r²SCAN+rVV10 failed our check. It missed them by 0.51 eV on average (95% of their mean), mostly binding too strongly, and changes between like cases by 0.30 eV (326%). The other methods' errors in the energies were 83% in rev-vdW-DF2, 78% in RPBE-D3, 101% in HSE06-D3 and 93% in ωB97M-V. All but one of those cases set a powder against the best site of a small patch of glass, which has deep hollows and strained Si. They leave out additions across a Si–O bond, by a rule made after the first results. On quartz, the one crystal, r²SCAN+rVV10's error was 5%. In 76 adsorptions of molecules on silicon and, less often, its oxide and nitride, mostly weak ones, the mean differences from our values corrected to CCSD(T) were 8% (0.05 eV) for r²SCAN+rVV10, 10% for rev-vdW-DF2, 12% for ωB97M-V, 15% for RPBE-D3 and 17% for HSE06-D3. In 70 random cases, two searches that were at least as thorough as this one differed by over 0.05 eV in five (by up to 1.2 eV, or about 50%), and in a sixth only one of them found a minimum with the molecule whole. So a lower structure is missed in a few per cent or more. In 25 cases, 1.3 to 2 times the area moved the energy by 0.02 eV on average (1%), and 0.19 at most. In 27 cases on nine crystalline faces, a slab half as thick again moved it by 0.01 eV on average (1%) and 0.08 at most, but on rutile TiO₂(110) the thickness moved it by up to 0.3 eV (12%).", "adsorption_energy_eV": {"r²SCAN+rVV10": -1.02, "rev-vdW-DF2": -0.98, "RPBE-D3": -0.92, "HSE06-D3": -1.0, "ωB97M-V": -0.93}, "agreement": "The 5 functionals agree on the sign. They span 0.10 eV, or 10% of r²SCAN+rVV10's value.", "log10_of_the_desorption_rate_per_s": {"about": "Only an estimate, which takes the binding energy for the barrier. Its prefactor of 1e16 per second is assumed, and could be off by two or three powers of ten. Each 0.1 eV of error in the energy is about another, and r²SCAN+rVV10 mostly binds too strongly, so the true rate is probably higher, and may lie outside the range. A reaction may come first.", "150 °C": {"r²SCAN+rVV10": 4, "range_over_the_functionals": [4, 5]}, "300 °C": {"r²SCAN+rVV10": 7, "range_over_the_functionals": [7, 8]}}, "in_r²SCAN+rVV10": {"geometry": {"about": "A bond here is a distance within 0.4 Å of the sum of two covalent radii, or 0.3 Å with H.", "binding": "No atom of it is within bonding distance of the surface. It donates 1 hydrogen bond and accepts 2 hydrogen bonds.", "hydrogen_bonds_ang": [{"surface O–H···N": 1.72}, {"surface O–H···N": 1.74}, {"adsorbate N–H···O": 2.23}], "height_of_its_lowest_N_over_the_outermost_O_ang": 1.5, "its_most_changed_bonds_free_and_adsorbed_ang": {"N–H": [[1.014, 1.025], [1.026, 1.017]], "C–N": [[1.45, 1.46], [1.452, 1.459]]}, "largest_move_in_the_slab_but_for_H_ang": {"O": 0.54}, "shortest_distance_to_its_periodic_images_ang": 9.28}, "parts_of_the_energy_eV": {"straining_the_slab": 0.31, "straining_the_adsorbate": 0.02, "joining_the_two_in_those_shapes": -1.35}, "rVV10's_term_within_the_whole_eV": -0.18, "bader_charges_e": {"net_on_the_adsorbate's_atoms": 0.13, "at_its_closest_bonds_before_and_after": {"adsorbate N (which had bonds to 2 C and 1 N)": [-0.69, -0.72], "surface H (which had bonds to 1 O)": [0.62, 0.64], "adsorbate N (which had bonds to 2 H and 1 N)": [-0.68, -0.72], "adsorbate H (which had bonds to 1 N)": [0.31, 0.41]}}, "dipole_of_the_free_adsorbate_debye": 1.58, "shift_of_the_vacuum_level_on_adsorption_eV": -0.82, "other_relaxed_structures": [{"binding": "No atom of it is within bonding distance of the surface. It accepts 2 hydrogen bonds.", "energy_from_the_same_zero_eV": -1.01}], "structure": {"about": "In Å, from the slab's nearest atom, with z along the outward normal.", "cell_ang": [[12.857, 0.0, 0.0], [-2.052, 12.692, 0.0], [0.0, 0.0, 29.0]], "adsorbate": ["C 1.40 -0.06 2.38", "N 0.54 0.70 1.47", "C -0.75 1.00 2.08", "N 1.16 1.94 1.08", "H 0.93 -1.02 2.59", "H 1.55 0.48 3.33", "H 2.36 -0.23 1.90", "H -0.64 1.61 2.99", "H -1.37 1.53 1.36", "H -1.23 0.06 2.34", "H 1.98 1.69 0.54", "H 1.48 2.44 1.91"], "nearest_atoms_of_the_slab": ["H 0.00 0.00 0.00", "H 0.05 2.90 0.13", "O 3.29 0.15 -0.41", "H 3.27 -0.82 -0.41", "O -0.65 -0.26 -0.71", "O -0.64 3.43 -0.37", "O 2.16 1.72 -2.19", "H -2.83 3.03 -0.49", "Si 3.49 0.86 -1.87", "O -3.76 3.03 -0.78", "O 4.75 1.87 -1.78", "Si -0.28 4.06 -1.81"]}}, "orbital_levels_from_the_vacuum_eV": {"about": "A thin slab's edges differ from a thick crystal's, and may be those of either face. An empty level within 1.2 eV of the vacuum is left out.", "r²SCAN+rVV10": {"clean_slab_over_the_whole_zone": {"highest_filled": -8.31, "lowest_empty": -1.59}, "free_adsorbate": {"highest_filled": -5.35}, "with_the_adsorbate_on_the_mesh": {"highest_filled": -6.34, "shares_of_those_on_the_adsorbate": [0.83]}}, "HSE06": {"clean_slab_over_the_whole_zone": {"highest_filled": -9.17, "lowest_empty": -1.4}, "free_adsorbate": {"highest_filled": -6.12}, "with_the_adsorbate_on_the_mesh": {"highest_filled": -7.08, "shares_of_those_on_the_adsorbate": [0.84]}}}, "runs_below": "They are those on the slab with its adsorbate, and any that ran out of memory. The references' had like inputs, and are left out with their warnings. The first steps were stopped after six on purpose, which the DFT code can call a failure.", "run_times": ["relaxations with a learned potential, and not DFT (124 atoms): 30 s on one shared H100.", "search for poses with the learned potential PET-MAD-S 1.6.0 and D3 (124 atoms): 1,146 s on 16 vCPUs (Intel Xeon).", "r²SCAN+rVV10 first steps from several poses in the DFT code, 3 runs (124 atoms): 294 to 464 s each on 8 vCPUs (AMD EPYC, Intel Xeon).", "r²SCAN+rVV10 relaxation, 3 runs (124 atoms): 71 to 104 s each on 8 vCPUs (AMD EPYC).", "run in the DFT code that needed more memory, 2 runs: 82 to 140 s each on 8 vCPUs (AMD EPYC).", "r²SCAN+rVV10 single point, 2 runs (124 atoms): 149 to 221 s each on 16 vCPUs (Intel Xeon).", "r²SCAN+rVV10 single point (124 atoms): 153 s on 8 vCPUs (AMD EPYC).", "rev-vdW-DF2 and RPBE single points (124 atoms): 40 s on 8 vCPUs (AMD EPYC).", "HSE06 single point (124 atoms): 13 s on one H200.", "ωB97M-V single point (124 atoms): 21 s on one H200."]}